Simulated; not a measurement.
{"formula": "Pd2S3", "space_group": "Cmcm", "property": "electric field gradients and quadrupole couplings", "method": {"name": "r²SCAN+rVV10", "program": "dft", "known_error": "In our tests on 74 crystals, 83 quadrupole couplings of various elements lay typically 10% from the measured ones, and within 25% four times in five, though small ones can be far off."}, "notes": ["The gradients are for atoms at rest. Vzz is the tensor's principal value of largest size. A coupling is the size of eQVzz/h, for the isotope's tabulated quadrupole moment Q (Stone, IAEA, INDC(NDS)-0833, 2021). A site's number counts its element's sites in the structure's order."], "caution": "The crystal's structure or ground state is in some doubt; see the notes after the results.", "values": {"sites": {"Pd": {"Vzz_1e21_V_per_m2": null}, "S1": {"Vzz_1e21_V_per_m2": -6.21, "asymmetry": 0.41, "Vzz_axis": "along b", "isotope": "33S", "quadrupole_coupling_size_MHz": 10.4, "highest_NQR_line_MHz": 5.35}, "S2": {"Vzz_1e21_V_per_m2": 17.8, "asymmetry": 0.31, "Vzz_axis": "towards a neighbouring S", "isotope": "33S", "quadrupole_coupling_size_MHz": 29.8, "highest_NQR_line_MHz": 15.1}}}, "structure": {"cell": {"a": 5.87, "b": 11.967, "c": 5.685}, "sites": [["Pd", "8d", 0.25, 0.25, 0], ["S", "4c", 0, 0.1435, 0.25], ["S", "8g", 0.1769, 0.4004, 0.25]], "relaxed_in": "r²SCAN+rVV10", "starting_structure": "a calculated one from the Open Quantum Materials Database"}, "ground_state": {"method": "r²SCAN+rVV10", "program": "dft", "energy_above_hull_meV_per_atom": 74, "magnetic_order": "none"}, "notes_on_the_results": {"notes": ["In 10²¹ V/m², Vzz comes out as −8.89 (asymmetry 0.72) at Pd. That isn't given as a value, since it's what is left of large parts that cancel, on which our codes have disagreed.", "By Löwdin's projections, S1's p orbital along the axis of Vzz holds 1.57 electrons, and the two across it 1.45 each on average; S2's p orbital along the axis of Vzz holds 1.08 electrons, and the two across it 1.57 each on average. These counts move charge from anions to cations, so they compare only between sites with like neighbours, and to about 0.03 electron. In our tests such counts followed large changes of a gradient, but not always those of about 10%.", "The remaining notes are on the crystal's structure and ground state.", "In r²SCAN+rVV10, a gap as narrow as this crystal's is often half the real one, or less."]}, "run_times": {"this_property": ["r²SCAN+rVV10 single point with electric field gradients (10 atoms, 200 k-points): 13 s on 4 vCPUs (AMD EPYC).", "r²SCAN+rVV10 single point (10 atoms, 200 k-points): 20 s on 4 vCPUs (AMD EPYC).", "Together these used 2.2 vCPU-minutes."]}}